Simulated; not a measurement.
{"formula": "Mo2Sb2O11", "space_group": "R-3m", "property": "band gap", "method": {"name": "HSE06, without phonons or spin–orbit coupling, but for the values that name the coupling", "program": "dft", "known_error": "In our tests on 25 oxides of early transition metals to which it gave 2 to 4 eV, HSE06 missed the measured gap, mostly an edge of absorption, by 0.4 eV on average, and was usually too wide."}, "notes": ["The change that spin–orbit coupling makes to the gap is from HSE06 made self-consistent with it.", "Coordinates of k are in the reciprocal axes of the conventional cell."], "values": {"band_gap_eV": 3.85, "gap_type": "direct", "valence_top_at": "Γ", "conduction_bottom_at": "Γ", "least_direct_gap_eV": 3.85, "band_gap_with_spin_orbit_eV": 3.86, "least_direct_gap_with_spin_orbit_eV": 3.86}, "structure": {"cell": {"a": 5.604, "c": 24.797}, "sites": [["Mo", "6c", 0, 0, 0.3858], ["Sb", "6c", 0, 0, 0.1273], ["O", "6c", 0, 0, 0.3174], ["O", "9d", 0.5, 0, 0.5], ["O", "18h", 0.1592, 0.8408, 0.0756]], "relaxed_in": "r²SCAN+rVV10", "starting_structure": "a calculated one from the Open Quantum Materials Database"}, "ground_state": {"method": "r²SCAN+rVV10", "program": "dft", "energy_above_hull_meV_per_atom": 69, "band_gap_eV": 2.81, "band_gap_with_spin_orbit_eV": 2.81, "magnetic_order": "none"}, "notes_on_the_results": {"notes": ["The valence bands are as high at the zone-boundary point k = (0, 0, 1.5), to within 0.01 eV."]}, "run_times": {"this_property": ["HSE06 single point with band energies, 2 runs (15 atoms): 14 s (25 k-points, bands at 1 k-point) and 24 s (49 k-points, bands at 3 k-points) on 16 vCPUs (AMD EPYC).", "HSE06+SOC single point with band energies (15 atoms, 25 k-points, bands at 1 k-point): 1.8 min on 16 vCPUs (AMD EPYC).", "Together these used 39 vCPU-minutes."]}}